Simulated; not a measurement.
{"formula": "ScPt3Zn2", "space_group": "P-3m1", "property": "orbital make-up of the electronic states", "method": {"name": "r²SCAN, with Löwdin's projections of the states", "program": "our DFT code", "known_error": "In our tests on 61 crystals, our DFT code and VASP agreed within 0.05 eV on a centre and 1 point on a share nine times in ten, but another choice of orbitals often changes a share by 10 to 60% of itself, and typically moves a centre by 0.1 eV, or by 0.3 for an early metal's d and 0.7 for a metal's p."}, "notes": ["Our DFT code projects the states on free atoms' orbitals, made orthogonal by Löwdin's method, and our own script averages over energy, so counts and shares are approximate.", "A shell's centre is the mean energy of the middle 80% of its filled states, over all its element's atoms, and its marks are the means around their 10% and 90% points. Its count includes its share of the bonds, so a formally empty shell has one too.", "In our tests against measurement (in arXiv:1505.05245 and arXiv:2007.11150), r²SCAN put the d states of Zn and Cd 1.6 to 3.2 eV too high.", "Energies are from the Fermi level, and states are counted down to −12 eV, or −17 for Sc 3d and Zn 3d. A shell may have gaps between its marks, so its centre is a mean and needn't be a level. Weight in a distant band can pull a mark far out, and the centre too.", "Densities of states are of both spins, and are converged to about 5%, except beside narrow peaks and in dips. Those at the Fermi level are averaged over about 0.1 eV, so beside a steep edge they take in its tail.", "The d shell of Sc is wide enough to take in part of the neighbours' states, so its weight in the filled states and at the Fermi level can be too high.", "These states are calculated without spin–orbit coupling, which would split Pt 5d."], "caution": "Some of these results are doubtful; see the notes after them.", "values": {"filled_shells": {"Sc 3d": {"electrons_per_atom": 1.9, "centre_eV": -3.35, "lower_mark_eV": -6.2, "upper_mark_eV": -0.6}, "Pt 5d": {"electrons_per_atom": 9.2, "centre_eV": -3.54, "lower_mark_eV": -5.6, "upper_mark_eV": -1.9}, "Zn 3d": {"electrons_per_atom": 10.0, "centre_eV": -7.46, "lower_mark_eV": -7.8, "upper_mark_eV": -6.5}}, "states_at_the_fermi_level_per_eV_per_atom": 0.46, "mean_states_per_eV_per_atom_in_ranges_from_the_fermi_level": {"−1.5 to 0 eV": 0.34, "−0.3 to 0 eV": 0.56, "0 to 0.3 eV": 0.38, "0 to 1.5 eV": 0.38}, "shares_at_the_fermi_level_percent": {"Pt 5d": 40, "Sc 3d": 17, "Zn 3d": 1, "the rest": 43}, "states_at_the_fermi_level_per_eV_per_atom_of_its_element": {"Sc 3d": 0.47, "Pt 5d": 0.37, "Zn 3d": 0.008}}, "structure": {"cell": {"a": 4.419, "c": 10.851}, "sites": [["Sc", "2d", "1/3", "2/3", 0.1714], ["Pt", "2c", 0, 0, 0.2634], ["Pt", "2d", "1/3", "2/3", 0.4233], ["Pt", "2d", "1/3", "2/3", 0.9177], ["Zn", "1a", 0, 0, 0], ["Zn", "1b", 0, 0, 0.5], ["Zn", "2d", "1/3", "2/3", 0.6663]], "relaxed_in": "r²SCAN", "starting_structure": "a calculated one from the Alexandria database"}, "ground_state": {"method": "r²SCAN", "program": "our DFT code", "energy_above_hull_meV_per_atom": 76, "magnetic_order": "none"}, "notes_on_the_results": {"notes": ["Within 1.5 eV of the Fermi level the density of states, per eV and atom and averaged over about 0.1 eV, is highest (0.60) at −0.25 eV. Within 1.5 eV of the Fermi level it is lowest (0.17) at −0.55 eV.", "The rest of the states lies in shells that aren't named, such as most elements' outer s, or in no orbital, as between the atoms. At the Fermi level it is so large that the named shells are a poor description. Most metals' empty p shells aren't projected on, so their neighbours' counts and shares take in part of that weight."]}, "run_times": {"this_property": ["Our DFT code, r²SCAN single point with density of states (12 atoms, 324 k-points, 1,734-point k-mesh for the density of states): 36 s on 16 vCPUs (Intel Xeon)."]}}